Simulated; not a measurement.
{"material": "amorphous Al₃₅Si₂₇Hf₂₃Zr₁₅ oxide", "family": "amorphous high-κ oxides", "design": {"base": "Al", "second": "Si", "second_percent": 27, "third": "Hf", "third_percent": 23, "fourth": "Zr", "fourth_percent": 15, "nitrogen": 0}, "nominal_atomic_percent": {"Al": 12.39, "Hf": 8.14, "O": 64.6, "Si": 9.56, "Zr": 5.31}, "method": "One cell of this glass, which learned potentials quenched from the melt and DFT then relaxed. One cell's values scatter about the glass's. Springs kept the hot anions from pairing. So fast a quench leaves more disorder than a real glass has, and the composition may really crystallise or unmix. VASP then calculated the cells in r²SCAN+rVV10 at one k-point, without spin. A cell counts as relaxed if no force is over 0.15 eV/Å. A learned potential proposes how the ions follow a strain or a field, and directions in which it slides are pinned. That can leave one cell's modulus a fifth too high. The moduli are Voigt's averages, an upper bound. Neighbours are counted within 1.32 times the cation's usual distance to its three nearest anions, and their means are over the cations. The mean bond length averages each kind of bond's median. The formation energy is from the elements' crystals and molecules, whose runs had their own cutoff and k-meshes, with no correction. The electrons' responses are plain r²SCAN's. The spectrum is of independent electrons on a finer mesh, with the empty bands raised by HSE06's shift. Tauc's line is fitted where α is 30,000 to 200,000 per cm, and no gap is given where it ends well below the cells' lowest transitions. The index is at 633 nm, from ε∞ in a finite field, with that spectrum's dispersion.", "check_against_measurements": {"summary": "Against measurements on dense films and bulk glasses of oxides and oxynitrides, this method's mean error, and its root-mean-square error in a change, were: density 1% low and 5% (45 cases); Young's modulus 18% low and 21% (29 cases); index 1% high and 3% (34 cases); dielectric constant κ 3% low and 37% (76 cases); Tauc gap 13% low and 23% (31 cases, and 1 with no value). Over amorphous materials of all sorts, they were 1% high and 2% for 50 bond lengths, and 1% high and 13% for 53 coordination numbers. No formation energy or thermal conductivity was compared.", "properties": {"density": {"bar": "met", "least_change_taken_as_resolved": "12%"}, "Young's modulus": {"bar": "missed, with an error in a change of 21% (23% among films), against a bar of 11% and 64% for predicting no change", "least_change_taken_as_resolved": "26%"}, "refractive index": {"bar": "missed, with an error in a change of 4.1% among films, against a bar of 3.5% and 19% for predicting no change", "least_change_taken_as_resolved": "7%"}, "dielectric constant κ": {"bar": "missed, with an error in a change of 37% (45% among films), against a bar of 15% and 90% for predicting no change", "least_change_taken_as_resolved": "57%"}, "Tauc gap": {"bar": "missed, with an error in a change of 23%, against a bar of 9% and 39% for predicting no change", "least_change_taken_as_resolved": "26%"}, "mean bond length": {"bar": "missed, with an error in a change of 2.7% among films, against a bar of 2% and 22% for predicting no change", "least_change_taken_as_resolved": "4%"}, "mean coordination number": {"bar": "missed, with an error in a change of 13% (15% among films), against a bar of 10% and 69% for predicting no change", "least_change_taken_as_resolved": "17%"}}}, "atoms_in_the_cell": {"Al": 12, "Hf": 8, "O": 62, "Si": 9, "Zr": 5}, "density_g_per_cm3": 5.007, "youngs_modulus_gpa": 114.362, "mean_coordination": 5.088, "mean_bond_length_angstrom": 1.922, "formation_energy_ev_per_atom": -3.326, "bulk_modulus_gpa": 84.556, "shear_modulus_gpa": 44.863, "failures": [], "structure_from_the_learned_potential": {"cubic_cell_side_angstrom": 10.466, "positions_angstrom": {"Al": [[4.672, 3.322, 6.458], [6.539, 9.079, 6.007], [9.531, 8.808, 6.724], [0.794, 1.03, 2.951], [2.557, 9.518, 3.153], [6.558, 2.451, 1.88], [8.264, 9.898, 8.809], [10.198, 2.88, 5.204], [8.334, 0.961, 4.311], [1.037, 10.265, 8.614], [5.043, 7.095, 2.449], [0.242, 8.13, 2.706]], "Hf": [[5.312, 0.981, 4.195], [3.236, 3.328, 3.211], [5.803, 7.426, 9.944], [2.055, 2.226, 0.393], [7.707, 9.288, 1.356], [1.277, 3.207, 7.813], [4.577, 10.29, 0.914], [0.75, 5.473, 0.389]], "O": [[4.395, 4.801, 9.271], [8.176, 2.464, 0.9], [6.934, 4.953, 5.042], [2.39, 6.593, 9.995], [5.796, 8.386, 1.426], [2.03, 9.098, 9.451], [3.074, 8.705, 1.365], [3.037, 7.473, 6.37], [4.176, 2.485, 4.973], [1.454, 3.432, 4.343], [1.375, 5.324, 7.783], [7.84, 9.05, 7.167], [0.081, 6.475, 3.387], [7.042, 10.168, 4.71], [8.518, 2.014, 5.923], [0.179, 1.681, 1.274], [3.441, 3.729, 1.053], [4.864, 2.145, 2.543], [0.746, 7.563, 1.021], [7.063, 5.964, 10.199], [9.943, 7.175, 6.465], [4.023, 7.412, 3.796], [1.169, 1.47, 9.063], [8.693, 0.291, 2.446], [4.924, 5.128, 6.512], [9.364, 5.05, 1.284], [4.981, 9.888, 6.401], [7.473, 5.902, 7.39], [6.117, 2.515, 6.865], [4.227, 10.146, 3.069], [1.992, 10.066, 7.067], [3.555, 1.116, 10.364], [6.144, 7.423, 5.701], [0.833, 1.749, 6.332], [6.002, 3.591, 0.461], [9.759, 4.441, 4.159], [10.212, 3.894, 6.662], [4.641, 4.789, 3.451], [7.446, 8.65, 9.876], [9.977, 9.537, 8.294], [6.593, 6.48, 3.077], [2.309, 1.732, 2.353], [8.879, 7.975, 2.396], [7.676, 0.964, 8.298], [10.229, 9.889, 5.547], [1.99, 0.344, 4.42], [6.409, 0.498, 1.227], [9.701, 5.533, 9.429], [2.105, 5.699, 4.704], [9.979, 1.627, 3.976], [0.875, 9.8, 2.411], [4.78, 9.331, 9.556], [4.681, 7.253, 8.263], [1.724, 8.213, 4.036], [3.165, 3.474, 7.357], [4.758, 6.093, 0.979], [8.19, 3.473, 8.335], [1.297, 3.82, 9.86], [6.999, 1.878, 3.59], [7.202, 4.157, 2.618], [8.942, 10.45, 0.044], [1.486, 4.737, 2.238]], "Si": [[6.362, 5.945, 6.252], [2.756, 7.171, 4.773], [9.128, 1.187, 1.115], [4.665, 4.53, 0.349], [0.886, 4.977, 3.794], [6.203, 4.948, 3.594], [2.1, 8.047, 0.222], [1.142, 0.252, 5.783], [7.641, 2.237, 7.34]], "Zr": [[9.487, 5.579, 7.448], [8.673, 5.81, 2.937], [3.295, 5.684, 7.858], [8.013, 4.296, 10.193], [3.817, 9.036, 7.71]]}}, "structure_relaxed_by_dft": {"cubic_cell_side_angstrom": 10.462, "positions_angstrom": {"Al": [[4.657, 3.32, 6.461], [6.533, 9.075, 5.993], [9.521, 8.8, 6.704], [0.798, 1.029, 2.949], [2.565, 9.51, 3.154], [6.554, 2.443, 1.878], [8.255, 9.88, 8.802], [10.189, 2.887, 5.197], [8.329, 0.968, 4.302], [1.028, 10.264, 8.609], [5.045, 7.104, 2.458], [0.244, 8.129, 2.711]], "Hf": [[5.311, 0.985, 4.209], [3.23, 3.328, 3.203], [5.792, 7.402, 9.938], [2.054, 2.224, 0.385], [7.698, 9.279, 1.349], [1.265, 3.21, 7.811], [4.576, 10.299, 0.927], [0.746, 5.474, 0.377]], "O": [[4.431, 4.843, 9.271], [8.172, 2.456, 0.903], [6.939, 4.951, 5.046], [2.403, 6.602, 9.968], [5.798, 8.386, 1.431], [2.027, 9.112, 9.455], [3.081, 8.707, 1.371], [3.027, 7.472, 6.378], [4.161, 2.488, 4.974], [1.444, 3.421, 4.339], [1.363, 5.328, 7.78], [7.832, 9.042, 7.155], [0.091, 6.467, 3.372], [7.038, 10.165, 4.697], [8.512, 2.012, 5.922], [0.185, 1.672, 1.268], [3.442, 3.724, 1.046], [4.857, 2.13, 2.539], [0.757, 7.555, 1.023], [7.076, 5.969, 10.253], [9.919, 7.167, 6.414], [4.02, 7.412, 3.804], [1.147, 1.474, 9.06], [8.693, 0.283, 2.441], [4.924, 5.122, 6.514], [9.38, 5.015, 1.284], [4.98, 9.893, 6.395], [7.46, 5.9, 7.413], [6.105, 2.503, 6.851], [4.234, 10.134, 3.082], [1.989, 10.071, 7.066], [3.548, 1.111, 10.348], [6.141, 7.418, 5.692], [0.828, 1.754, 6.33], [6.002, 3.588, 0.468], [9.752, 4.445, 4.158], [10.199, 3.899, 6.653], [4.645, 4.777, 3.449], [7.429, 8.645, 9.862], [9.97, 9.515, 8.282], [6.593, 6.48, 3.075], [2.317, 1.722, 2.347], [8.879, 7.969, 2.4], [7.66, 0.949, 8.292], [10.223, 9.886, 5.539], [1.992, 0.345, 4.415], [6.412, 0.504, 1.235], [9.696, 5.539, 9.425], [2.113, 5.686, 4.696], [9.975, 1.628, 3.97], [0.882, 9.795, 2.406], [4.771, 9.314, 9.574], [4.695, 7.268, 8.236], [1.719, 8.209, 4.041], [3.163, 3.478, 7.376], [4.748, 6.096, 0.997], [8.186, 3.461, 8.337], [1.316, 3.828, 9.852], [6.995, 1.889, 3.59], [7.206, 4.155, 2.609], [8.935, 10.44, 0.034], [1.491, 4.728, 2.226]], "Si": [[6.358, 5.943, 6.259], [2.753, 7.166, 4.782], [9.128, 1.178, 1.111], [4.668, 4.537, 0.356], [0.886, 4.971, 3.787], [6.208, 4.943, 3.595], [2.108, 8.048, 0.22], [1.14, 0.257, 5.78], [7.633, 2.229, 7.339]], "Zr": [[9.491, 5.584, 7.44], [8.674, 5.811, 2.928], [3.292, 5.699, 7.862], [8.011, 4.293, 10.206], [3.818, 9.054, 7.727]]}}, "run_times": ["melt and quench on the learned potential PET-MAD-S 1.6 (with VASP's single points, to correct its pressure), 6 runs (96 to 99 atoms): 6,028 to 8,224 s each on 4 vCPUs (AMD EPYC).", "r²SCAN+rVV10 relaxation in VASP, 6 runs (96 to 99 atoms): 416 to 603 s each on 16 vCPUs (AMD EPYC, Intel Xeon).", "r²SCAN response to a field in VASP, 4 runs (96 to 99 atoms): 1,099 to 1,766 s each on 16 vCPUs (AMD EPYC, Intel Xeon).", "r²SCAN+rVV10 force constants in VASP, 4 runs (96 to 99 atoms): 587 to 779 s each on 16 vCPUs (AMD EPYC).", "r²SCAN+rVV10 elastic constants in VASP, 4 runs (96 to 99 atoms): 638 to 2,287 s each on 16 vCPUs (AMD EPYC, Intel Xeon).", "HSE06 levels in VASP, 4 runs (96 to 99 atoms): 180 to 240 s each on 16 vCPUs (AMD EPYC, Intel Xeon).", "r²SCAN optical spectrum in VASP, 4 runs (96 to 99 atoms): 575 to 1,017 s each on 16 vCPUs (AMD EPYC).", "r²SCAN+rVV10 elastic constants in VASP, with no result, 2 runs: 1,057 to 1,132 s each on 16 vCPUs (AMD EPYC)."]}